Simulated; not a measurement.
{"formula": "Cu3NiF6", "space_group": "C2/m", "property": "magnetic ordering temperature, exchange couplings and magnons", "method": {"name": "r²SCAN+U (U = 3 eV on Cu and 2.4 eV on Ni) fit to collinear orders' energies, with a classical Monte Carlo", "program": "The DFT code and UppASD 6.0.2", "known_error": "On oxides and fluorides with a U it was mostly too low, and came within a quarter of the measured ordering temperature for 7 of 9 in our first test but only 1 of 11 in a second, where it gave 0.1 to 2 times the measured one, and it was far too high for a ferromagnetic iodide."}, "notes": ["These values belong to the calculated collinear order, which may well not be the real one, and another order would have others.", "The couplings are from the energies of collinear orders, with the relaxed crystal held. 20 runs were made, in cells of up to 20 atoms. The k-meshes have 72 to 150 points.", "The Curie–Weiss temperature is much rougher than an ordering temperature, and can have the wrong sign where couplings compete.", "With a U the couplings and magnons may still be too strong. Classical spins order too low, which can hide that in the temperature.", "An element's sites are numbered as they come in the structure.", "The remaining notes are on the crystal's structure and ground state.", "In our tests on five chlorides and bromides, the gap in r²SCAN with a U was up to 1.5 eV too narrow. We have tested no fluoride, whose gap may be several eV too narrow.", "r²SCAN+U can choose the wrong magnetic order, or give one to a crystal that really has none.", "Where Cu is beyond divalent, the gap and the moments can be false: r²SCAN with a U gave both to LaCuO₃, whose films are paramagnetic metals (Wang et al., arXiv:2504.07369, 2025)."], "caution": "Some of these results are doubtful; see the notes after them.", "values": {"neel_temperature_K": null}, "structure": {"cell": {"a": 5.077, "b": 11.275, "c": 4.779, "beta": 100.74}, "sites": [["Cu", "2a", 0, 0, 0], ["Cu", "4f", 0.25, 0.25, 0.5], ["Ni", "2d", 0, 0.5, 0.5], ["F", "4i", 0.2325, 0, 0.7469], ["F", "8j", 0.2309, 0.3782, 0.7426]], "relaxed_in": "r²SCAN+U (U = 3 eV on Cu and 2.4 eV on Ni)", "starting_structure": "a calculated one from the Alexandria database"}, "ground_state": {"method": "r²SCAN+U", "program": "dft", "energy_above_hull_meV_per_atom": 154, "magnetic_order": "antiferromagnetic"}, "notes_on_the_results": {"notes": ["Without a U, this fit gave KCuF₃ five times its measured temperature, so with spins on Cu none of the figures below is given as a value.", "They are fitted to E = −Σ J e·e over pairs of unit vectors, so a positive J favours parallel spins. There are 11 couplings, out to 6.3 Å, which take in those of longer bonds. Of the couplings, 5 are too small to tell from none, and taken as none. The fit misses the energies by 0.03 meV per spin, where those energies span 41 meV per spin. The spins are Cu1 1.0 and Ni 2.0 μB, by the orders' net moments.", "The chief couplings in meV, each with the first atom's number of such neighbours and how their spins lie: Cu1–Ni +0.41 (2 at 3.15 Å, parallel), −20.2 (2 at 3.80 Å, opposed); Cu1–Cu1 −0.28 (2 at 5.08 Å, opposed), −0.06 (4 at 6.18 Å, half opposed), −0.5 (2 at 6.29 Å, parallel); Ni–Ni −0.48 (2 at 6.29 Å, parallel).", "All of one atom's couplings add up to: Cu1 +40.7, Ni +40.3 meV. In such a sum each counts as positive where it favours this order. In the model, parallel spins lie 41 meV per spin above this order, with the structure held.", "Cooled in UppASD, the model ends in a spiral or canted state, 0.59 meV per spin below this order. That gain is 2.8% of the cooled state's energy. In that state the Cu1–Cu1 pairs at 6.29 Å that are parallel in this order have a mean cosine of −0.87, and the Ni–Ni pairs at 6.29 Å that are parallel in this order have a mean cosine of −0.87.", "In a classical Monte Carlo (UppASD) the cooled state orders at 29 K, against 161 K in mean field. That state isn't the collinear order that was calculated. In one direction its order has next to no stiffness, since its layers or chains are hardly coupled or since couplings cancel, and a lone layer or chain of such spins never quite orders. So the Monte Carlo's figure is only an estimate: the temperature at which the order spreads across the finite sample that was simulated, or across one of its layers. Whether and where the real crystal orders would depend on its anisotropy and on quantum fluctuations, which are left out. The Curie–Weiss temperature is −127 K.", "With the same couplings, quantum spins that all had one S would have mean-field and Curie–Weiss temperatures (S + 1)/S times as large as these classical ones. But the model's moments differ in size, and if the real spins do too, no such factor holds.", "The remaining notes are on the crystal's structure and ground state.", "The crystal's relaxation moved far from the starting structure.", "The crystal's relaxation began in space group P-1 with 10 atoms in the primitive cell, and ended within 0.03 Å of the higher symmetry of space group C2/m.", "The lowest calculated mixture of competing phases rests on the fitted energy of Cu, with which that metal's compounds are usually off by 0.1 eV for each of its atoms, and seldom by over 0.3. Alloys and other metal-rich compounds of Cu are left out in r²SCAN+U, and one of them might lower the mixture."]}, "run_times": {"this_property": ["r²SCAN+U single point, 20 runs (spin-polarised): from 12 s (10 atoms, 150 k-points) to 51 s (20 atoms, 84 k-points) on 16 vCPUs, summing to 8.7 min.", "UppASD, classical Heisenberg Monte Carlo temperature scan with the model's ground state (4 spins and 18 couplings per cell, supercells of some thousands of spins): 47 s on 16 vCPUs (AMD EPYC).", "Together these used 2.5 vCPU-hours."]}}